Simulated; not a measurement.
{"formula": "VCrMnSi", "space_group": "F-43m", "property": "orbital make-up of the electronic states", "method": {"name": "r²SCAN, with Löwdin's projections of the states", "program": "our DFT code", "known_error": "In our tests on 61 crystals, our DFT code and VASP agreed within 0.05 eV on a centre and 1 point on a share nine times in ten, but another choice of orbitals often changes a share by 10 to 60% of itself, and typically moves a centre by 0.1 eV, or by 0.3 for an early metal's d and 0.7 for a metal's p."}, "notes": ["Our DFT code projects the states on free atoms' orbitals, made orthogonal by Löwdin's method, and our own script averages over energy, so counts and shares are approximate.", "A shell's centre is the mean energy of the middle 80% of its filled states, over all its element's atoms, and its marks are the means around their 10% and 90% points. Its count includes its share of the bonds, so a formally empty shell has one too.", "Energies are from the Fermi level, and states are counted down to −12 eV, or −17 for V 3d, Cr 3d and Si 3p. A shell may have gaps between its marks, so its centre is a mean and needn't be a level. Weight in a distant band can pull a mark far out, and the centre too.", "Densities of states are of both spins, and are converged to about 5%, except beside narrow peaks and in dips. Those at the Fermi level are averaged over about 0.1 eV, so beside a steep edge they take in its tail.", "The rest of the states lies in shells that aren't named, such as most elements' outer s, or in no orbital, as between the atoms. Most metals' empty p shells aren't projected on, so their neighbours' counts and shares take in part of that weight.", "The remaining notes are on the crystal's structure and ground state.", "r²SCAN puts the magnetic metals Cr, Fe and Co too low in energy beside many of their compounds, so one that has been made can seem unstable, most of all where that element is among its competing phases.", "r²SCAN can give a metal moments that are too large, or that the real one lacks, and can choose the wrong order."], "values": {"filled_shells": {"V 3d": {"electrons_per_atom": 3.9, "centre_eV": -2.5, "lower_mark_eV": -4.9, "upper_mark_eV": -1.2}, "Cr 3d": {"electrons_per_atom": 5.4, "centre_eV": -2.35, "lower_mark_eV": -5.0, "upper_mark_eV": -0.9}, "Mn 3d": {"electrons_per_atom": 6.0, "centre_eV": -2.41, "lower_mark_eV": -4.6, "upper_mark_eV": -0.9}, "Si 3p": {"electrons_per_atom": 3.1, "centre_eV": -4.57, "lower_mark_eV": -6.3, "upper_mark_eV": -2.2}}, "states_at_the_fermi_level_per_eV_per_atom": 0.53, "mean_states_per_eV_per_atom_in_ranges_from_the_fermi_level": {"−1.5 to 0 eV": 0.6, "−0.3 to 0 eV": 0.61, "0 to 0.3 eV": 0.43, "0 to 1.5 eV": 0.89}, "shares_at_the_fermi_level_percent": {"Cr 3d": 42, "Mn 3d": 39, "V 3d": 12, "Si 3p": 1, "the rest": 6}, "states_at_the_fermi_level_per_eV_per_atom_of_its_element": {"V 3d": 0.25, "Cr 3d": 0.89, "Mn 3d": 0.82, "Si 3p": 0.024}}, "structure": {"cell": {"a": 5.728}, "sites": [["V", "4a", 0, 0, 0], ["Cr", "4c", 0.25, 0.25, 0.25], ["Mn", "4d", 0.75, 0.75, 0.75], ["Si", "4b", 0.5, 0.5, 0.5]], "relaxed_in": "r²SCAN", "starting_structure": "a calculated one from the Open Quantum Materials Database"}, "ground_state": {"method": "r²SCAN", "program": "our DFT code", "energy_above_hull_meV_per_atom": 16, "magnetic_order": "ferrimagnetic"}, "notes_on_the_results": {"notes": ["Within 1.5 eV of the Fermi level the density of states, per eV and atom and averaged over about 0.1 eV, is highest (1.78) at +1.15 eV. Within 1.5 eV of the Fermi level it is lowest (0.12) at −0.65 eV."]}, "run_times": {"this_property": ["Our DFT code, r²SCAN single point with density of states (4 atoms, 11×11×11 k-mesh, 20×20×20 k-mesh for the density of states, spin-polarised): 80 s on 4 vCPUs (Intel Xeon)."]}}